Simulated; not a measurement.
{"formula": "In7GaP8", "space_group": "F-43m", "property": "pair of antisites", "of": {"defect": "Ga and In on each other's sites", "charge": 0}, "method": {"name": "r²SCAN+rVV10 supercell, relaxed in a fixed cell", "program": "dft", "known_error": "It wasn't checked against measurement; in seven tests a larger cell changed it by up to 0.34 eV, and may change it by more where the two atoms aren't neighbours or leave their sites."}, "notes": ["Two nearby atoms of unlike elements, from among Ga and In, were exchanged in a supercell of 64 atoms that repeats every 11.7 Å, and all atoms were relaxed in the fixed cell.", "Only the neutral defect was calculated, though in a crystal with a gap a charged one may cost less.", "An element's sites are numbered in the order in which the structure lists them."], "caution": "The crystal's structure or ground state is in some doubt; see the notes after the results.", "values": {"energy_to_exchange_two_nearby_atoms_eV": -0.26}, "structure": {"cell": {"a": 11.661}, "sites": [["In", "4a", 0, 0, 0], ["In", "24g", 0.0004, 0.25, 0.25], ["Ga", "4b", 0.5, 0.5, 0.5], ["P", "16e", 0.3804, 0.3804, 0.3804], ["P", "16e", 0.875, 0.875, 0.875]], "relaxed_in": "r²SCAN+rVV10", "starting_structure": "an ordered model of a disordered alloy, made by putting other elements into a structure from the Materials Project or the Crystallography Open Database and relaxing it with the learned potential PET-OMat"}, "ground_state": {"method": "r²SCAN+rVV10", "program": "dft", "energy_above_hull_meV_per_atom": 14, "magnetic_order": "none"}, "notes_on_the_results": {"notes": ["The cheapest pair is Ga–In1 (5.83 Å), whose exchange takes −0.26 eV. Since that is below zero, the crystal is lower with some atoms exchanged than in this order.", "The mean distance to the atoms that were nearest to each site goes from 2.41 to 2.56 Å with In on Ga's site (4 P) and from 2.52 to 2.38 Å with Ga on In1's site (4 P).", "The crystal's gap in r²SCAN+rVV10 is 1.02 eV, and the swap leaves no level deep in it, and no free electrons or holes.", "A learned potential (PET-OMat) gave DFT its first guesses, and found no other low minimum by pushing the atoms around this pair, leaving aside any in which it goes back. Also relaxed: Ga–In2 (4.12 Å), 0.07 eV higher.", "The remaining notes are on the crystal's structure and ground state.", "At its size, the gap in r²SCAN+rVV10 is typically 20 to 40% too narrow, by our tests, and can be under half the real one."]}, "run_times": {"this_property": ["The learned potential PET-OMat, relaxations of a supercell with an antisite pair (64 atoms, 2 defect positions): 24 s on 16 vCPUs (AMD EPYC).", "r²SCAN+rVV10 relaxation in a fixed cell, 3 runs (64 atoms, 4 k-points): from 15 s (3 steps) to 18 s (4 steps) on 16 vCPUs (AMD EPYC), summing to 50 s.", "r²SCAN+rVV10 single point, 6 runs (64 atoms): from 21 s (4 k-points, spin-polarised) to 47 s (3×3×3 k-mesh) on 16 vCPUs, summing to 2.7 min.", "r²SCAN+rVV10 single point, 2 runs (16 atoms): 8 s (16 k-points) and 11 s (108 k-points) on 4 vCPUs.", "Together these used 65 vCPU-minutes.", "Its runs, timed or not, include those on the perfect crystal."]}}